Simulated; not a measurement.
{"formula": "Pr2Be2GeO7", "space_group": "P-42_1m", "property": "surface energy and band edges", "of": {"face": "(1 0 1)", "termination": "Pr, with 2 O at 0.13 Å beneath it as cut"}, "method": {"name": "r²SCAN on a slab, with HSE06 for the band edges that are marked so", "program": "our DFT code", "known_error": "In our tests on ten faces, ionisation energies were on average 0.4 eV off in HSE06 and 0.8 in r²SCAN, and up to 1.1 and 1.7 too low (MgO), and seven faces' affinities 0.3 and 0.4 eV off on average, and up to 0.9 and 1.2; the surface energy is untested."}, "notes": ["The band edges are the crystal's own, and leave out the face's states in the gap.", "The cut breaks 11.6 Pr–O (2.48 to 2.53 Å), 2.9 Be–O (1.58 Å) and 2.9 Ge–O (1.75 Å) bonds per nm², for the two new faces together.", "The band edges leave out the 4f levels of Pr, which may really lie in the gap and set the ionisation energy or the affinity.", "The slab is bare and stoichiometric. A learned potential (PET-OMat) chose its cut and starting positions, from which r²SCAN relaxed it, with its middle held. A reconstruction may have been missed.", "The remaining notes are on the crystal's structure and ground state.", "Pr is calculated as trivalent, with its 4f electrons held in the core, so their moment and levels are left out. Its PAW file is pslibrary's, regenerated with an added f projector that was set by agreement with VASP.", "Pr's filled 4f level can really lie above the anions' bands, and narrow the gap greatly.", "The gap in r²SCAN is usually too narrow, unless a real 4f level lies inside it."], "caution": "Some of these results are doubtful; see the notes after them.", "structure": {"cell": {"a": 7.627, "c": 4.925}, "sites": [["Pr", "4e", 0.1597, 0.6597, 0.4956], ["Be", "4e", 0.367, 0.867, 0.0392], ["Ge", "2a", 0, 0, 0], ["O", "2c", 0, 0.5, 0.8324], ["O", "4e", 0.3583, 0.8583, 0.7196], ["O", "8f", 0.0769, 0.1732, 0.7987]], "relaxed_in": "r²SCAN", "starting_structure": "a measured one from the Crystallography Open Database", "slab": {"atoms": 120, "thickness_A": 20.7, "surface_cell": {"a": 7.63, "b": 9.08, "gamma": 90.0}}}, "values": {"surface_energy_J_per_m2": 1.6, "ionisation_energy_eV": 6.13, "electron_affinity_eV": 1.1, "ionisation_energy_hse06_eV": 6.87, "electron_affinity_hse06_eV": 0.78, "gap_at_face_eV": 4.31, "filled_surface_states_above_valence_top_eV": 0.54, "empty_surface_states_below_conduction_bottom_eV": 0.18, "tensile_surface_stress_averaged_over_directions_N_per_m": -0.3, "outer_atoms_move_out_from_slab_middle_A": {"Pr": -0.17}}, "ground_state": {"method": "r²SCAN", "program": "our DFT code", "energy_above_hull_meV_per_atom": 0, "magnetic_order_without_4f_moments": "none"}, "notes_on_the_results": {"notes": ["Relaxing moves O atoms by up to 1.0 Å, so the values are of a face that has rearranged, and may no longer end as it was cut.", "The lowest of the face's empty states lies only 1.28 eV under the vacuum level, and so may reach well outside the face."]}, "run_times": {"this_property": ["The learned potential PET-OMat, first guess at the structure, which DFT may not use (24 atoms): 15 s on 4 vCPUs (AMD EPYC).", "The learned potential PET-OMat, screening and relaxations of candidate slabs, 4 runs (at most 128 atoms): from 2.6 min (1 face) to 12 min (12 faces) on 16 vCPUs (AMD EPYC), summing to 21 min.", "Our DFT code, r²SCAN relaxation in a fixed cell, 8 runs (cell with vacuum): from 41 s (72 atoms, 12 k-points, 5 steps) to 2.1 min (144 atoms, 6 k-points, 7 steps) on 16 vCPUs (AMD EPYC), summing to 10 min.", "Our DFT code, r²SCAN single point, 14 runs: from 18 s (96 atoms, 2 k-points, cell with vacuum) to 2.4 min (72 atoms, 66 k-points, cell with vacuum) on 16 vCPUs (AMD EPYC), summing to 11 min.", "Our DFT code, r²SCAN single point, 5 runs: from 16 s (24 atoms, 48 k-points) to 38 s (48 atoms, 6 k-points, cell with vacuum) on 4 vCPUs (AMD EPYC), summing to 1.9 min.", "Our DFT code, r²SCAN single point with band energies, 4 runs (cell with vacuum): from 63 s (72 atoms, 15 k-points, bands at 22 k-points) to 2.9 min (144 atoms, 6 k-points, bands at 14 k-points) on 16 vCPUs (AMD EPYC), summing to 8.6 min.", "Our DFT code, r²SCAN single point with band energies, 2 runs (24 atoms, bands at 1 k-point): 10 s (16 k-points) and 13 s (45 k-points) on 4 vCPUs (AMD EPYC).", "Our DFT code, HSE06 single point with band energies (24 atoms, 16 k-points, bands at 1 k-point): 40 s on 16 vCPUs (AMD EPYC).", "Our DFT code, HSE06 single point, 2 runs (96 atoms, 2 k-points, cell with vacuum): 15 to 29 min each on 32 vCPUs (AMD EPYC).", "Our DFT code, HSE06 single point, 2 runs (cell with vacuum): 11 min (48 atoms, 6 k-points) and 92 min (72 atoms, 4 k-points) on 16 vCPUs (AMD EPYC).", "Together these used 65 vCPU-hours.", "These runs were for 5 cuts of its faces together."]}}